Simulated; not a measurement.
{"material": "amorphous Zr₀.₆Sc₀.₄O₁.₈ on InAs", "family": "amorphous insulators on silicon, germanium and other cubic channels", "design": {"channel": "InAs", "host": "Zr", "guest": "Sc", "share": 0.4, "nitrogen": 0}, "what": "one cell of amorphous Zr₀.₆Sc₀.₄O₁.₈", "formula": "Sc14Zr21O63", "method": "Quenched from the melt with the learned potential PET-MAD, which also gave the vibrations, and relaxed with its cell in r²SCAN (our DFT code). The gap with vibrations is from one snapshot, so its difference from the gap at rest is noisy. A gap is at Γ. It passes over one filled level for every 20 anions, and up to as many empty ones that are spread over fewer than ten atoms. The optical permittivity is from r²SCAN in VASP.", "check_against_measurements": {"summary": "This method failed its check, against internal photoemission from one group on 12 channels and photoemission from seven groups on silicon. Between channels, a change in the insulator's conduction edge over the channel's valence edge was 0.68 eV off (root mean square), where 0.5 was allowed and predicting no change gives 0.70. A change of insulator was 0.69 eV off for electrons, against 0.64, and 0.87 for holes, against 0.92. Without silica, both were about twice as far off as predicting no change. Against internal photoemission, the conduction edges of insulators other than silica lay 0.5 eV too low on silicon, on average, and 0.5 eV too high on germanium. Barriers for holes were 0.7 eV too high on average, and Al₂O₃'s and HfO₂'s on silicon 0.9 to 2.3 eV too high. Nine of the alloy channels weren't compared, SiGe among them. The channel's gap, which the barrier for electrons subtracts, is unchecked, as are the density, the permittivity and the bonds.", "properties": {}}, "caveats": ["By our own rule, a cell is partly crystallised if its cations' strongest Bragg peak is over half a perfect crystal's. Glassy ones have 0.15 to 0.4 of it, and some lie between.", "The hybrid's gaps of these glasses can miss those of real films by about 2 eV either way. Silica's is 9.9 eV against a measured 8.9 (Afanas'ev and Stesmans, 2000)."], "quench_ps": 14.1, "partly_crystallised": false, "density_g_cm3": 4.516, "optical_permittivity_zz": 4.21, "gap_ev": {"r2scan": 4.256, "hse06": 5.359, "dielectric_dependent_pbe0": 6.004, "dielectric_dependent_pbe0_with_vibrations": 5.835}, "cations": {"Sc": {"anions_around": 5.857, "median_bond_angstrom": 2.102}, "Zr": {"anions_around": 6.048, "median_bond_angstrom": 2.097}}, "largest_force_left_ev_angstrom": 0.034, "structure_from_learned_potential": {"lattice_angstrom": [[10.937, 0.0, 0.0], [0.0, 10.937, 0.0], [0.0, 0.0, 10.937]], "sites_fractional": [["Sc", 0.3994, 0.7572, 0.7647], ["O", 0.0998, 0.0743, 0.1845], ["O", 0.0866, 0.0764, 0.923], ["O", 0.0624, 0.7978, 0.1147], ["Sc", 0.1517, 0.8978, 0.2489], ["Zr", 0.5259, 0.9778, 0.5423], ["Zr", 0.5312, 0.4748, 0.782], ["Zr", 0.5656, 0.1551, 0.2873], ["O", 0.942, 0.5039, 0.0169], ["O", 0.6315, 0.0986, 0.631], ["O", 0.7786, 0.1885, 0.9528], ["Zr", 0.6974, 0.8062, 0.7507], ["O", 0.869, 0.4631, 0.7815], ["O", 0.2298, 0.4017, 0.824], ["O", 0.9436, 0.6384, 0.2668], ["Zr", 0.9126, 0.0874, 0.2349], ["Zr", 0.8395, 0.267, 0.7967], ["O", 0.1752, 0.5932, 0.9657], ["Sc", 0.5738, 0.6978, 0.0005], ["Zr", 0.5744, 0.8193, 0.2727], ["O", 0.1683, 0.7624, 0.3828], ["O", 0.3905, 0.4868, 0.1614], ["O", 0.6525, 0.2866, 0.3964], ["O", 0.2296, 0.7655, 0.6681], ["Zr", 0.8646, 0.8145, 0.4571], ["Sc", 0.7028, 0.0193, 0.02], ["O", 0.5493, 0.0995, 0.9674], ["O", 0.9272, 0.4557, 0.4695], ["Zr", 0.4177, 0.9704, 0.0059], ["Sc", 0.7867, 0.5615, 0.9261], ["Sc", 0.2918, 0.1544, 0.4768], ["O", 0.7534, 0.8019, 0.2976], ["O", 0.2381, 0.5171, 0.4772], ["O", 0.4733, 0.7719, 0.4179], ["Sc", 0.8336, 0.309, 0.4041], ["Sc", 0.5969, 0.28, 0.5774], ["O", 0.2062, 0.3195, 0.052], ["Zr", 0.5987, 0.4709, 0.2167], ["O", 0.3077, 0.8715, 0.8825], ["O", 0.7987, 0.2736, 0.6023], ["Sc", 0.0419, 0.7361, 0.6936], ["O", 0.5682, 0.6563, 0.1838], ["O", 0.473, 0.1609, 0.465], ["O", 0.3469, 0.991, 0.5837], ["O", 0.6502, 0.4855, 0.0214], ["Zr", 0.8846, 0.7793, 0.1599], ["Zr", 0.2663, 0.4296, 0.6374], ["O", 0.9391, 0.2763, 0.2425], ["O", 0.0437, 0.8191, 0.8631], ["O", 0.126, 0.4825, 0.2631], ["O", 0.7245, 0.0988, 0.1958], ["O", 0.4497, 0.3667, 0.9161], ["Zr", 0.5384, 0.6235, 0.5146], ["O", 0.6563, 0.3349, 0.8025], ["Zr", 0.0559, 0.4756, 0.8587], ["Sc", 0.0795, 0.592, 0.4076], ["O", 0.4412, 0.3589, 0.6542], ["O", 0.7718, 0.7169, 0.0259], ["O", 0.3066, 0.1162, 0.9891], ["O", 0.5379, 0.8356, 0.8792], ["O", 0.9563, 0.9067, 0.3077], ["O", 0.2915, 0.8628, 0.119], ["O", 0.6479, 0.4809, 0.6081], ["O", 0.025, 0.8921, 0.5762], ["O", 0.5579, 0.2972, 0.1611], ["Zr", 0.2527, 0.172, 0.1639], ["O", 0.4134, 0.0798, 0.1983], ["Sc", 0.816, 0.0826, 0.5869], ["Sc", 0.1883, 0.2183, 0.8888], ["O", 0.7632, 0.9344, 0.858], ["Sc", 0.603, 0.2762, 0.9773], ["O", 0.421, 0.613, 0.9094], ["Zr", 0.2021, 0.8777, 0.5232], ["O", 0.8707, 0.1186, 0.4144], ["O", 0.2098, 0.0122, 0.3899], ["O", 0.0899, 0.5515, 0.6975], ["Zr", 0.1859, 0.7771, 0.9835], ["O", 0.4956, 0.5031, 0.3818], ["O", 0.288, 0.2692, 0.3215], ["Zr", 0.9507, 0.9789, 0.8869], ["O", 0.961, 0.6762, 0.5271], ["O", 0.8828, 0.9637, 0.0717], ["O", 0.8548, 0.6987, 0.7367], ["O", 0.7623, 0.9022, 0.5814], ["O", 0.7237, 0.6744, 0.5091], ["O", 0.0176, 0.2982, 0.8548], ["O", 0.2116, 0.2668, 0.5946], ["Sc", 0.3052, 0.4494, 0.3185], ["O", 0.5943, 0.9824, 0.372], ["O", 0.6444, 0.6298, 0.8198], ["Zr", 0.3216, 0.4689, 0.9982], ["O", 0.569, 0.8895, 0.1016], ["O", 0.907, 0.0977, 0.7422], ["Zr", 0.9536, 0.4601, 0.1952], ["O", 0.4247, 0.5911, 0.6628], ["O", 0.5384, 0.8117, 0.6442], ["Zr", 0.8319, 0.5425, 0.603], ["O", 0.7756, 0.4532, 0.2597]]}, "structure_after_r2scan": {"lattice_angstrom": [[10.908, -0.024, -0.011], [-0.024, 10.934, -0.026], [-0.011, -0.026, 10.955]], "sites_fractional": [["Sc", 0.3996, 0.756, 0.7656], ["O", 0.1011, 0.0726, 0.1859], ["O", 0.0829, 0.0826, 0.9275], ["O", 0.0619, 0.7974, 0.1151], ["Sc", 0.1524, 0.8963, 0.2505], ["Zr", 0.5257, 0.9775, 0.541], ["Zr", 0.531, 0.474, 0.7822], ["Zr", 0.5656, 0.1555, 0.287], ["O", 0.9411, 0.5001, 0.0159], ["O", 0.6312, 0.0989, 0.6301], ["O", 0.7788, 0.1891, 0.9529], ["Zr", 0.6974, 0.8064, 0.7508], ["O", 0.8696, 0.4647, 0.7807], ["O", 0.2307, 0.4029, 0.8242], ["O", 0.9439, 0.6374, 0.2665], ["Zr", 0.9138, 0.0872, 0.2357], ["Zr", 0.8402, 0.267, 0.7967], ["O", 0.175, 0.5929, 0.9665], ["Sc", 0.5744, 0.6977, 0.0008], ["Zr", 0.5727, 0.8199, 0.2725], ["O", 0.1691, 0.7623, 0.3841], ["O", 0.3907, 0.4841, 0.1607], ["O", 0.6543, 0.2859, 0.3971], ["O", 0.2311, 0.7665, 0.6675], ["Zr", 0.8635, 0.814, 0.4575], ["Sc", 0.7029, 0.0186, 0.0205], ["O", 0.5497, 0.0984, 0.9663], ["O", 0.9267, 0.4561, 0.4706], ["Zr", 0.4172, 0.9703, 0.0064], ["Sc", 0.786, 0.5599, 0.927], ["Sc", 0.2907, 0.1557, 0.4768], ["O", 0.7516, 0.8004, 0.2982], ["O", 0.2369, 0.5159, 0.4766], ["O", 0.4745, 0.7734, 0.4198], ["Sc", 0.8357, 0.3083, 0.405], ["Sc", 0.595, 0.2795, 0.5761], ["O", 0.2052, 0.3191, 0.0497], ["Zr", 0.5977, 0.4717, 0.2157], ["O", 0.3076, 0.8706, 0.8836], ["O", 0.7993, 0.2731, 0.6034], ["Sc", 0.043, 0.7378, 0.6934], ["O", 0.5653, 0.657, 0.1832], ["O", 0.473, 0.1607, 0.464], ["O", 0.3471, 0.9939, 0.5847], ["O", 0.6475, 0.4874, 0.0212], ["Zr", 0.8841, 0.779, 0.1616], ["Zr", 0.2646, 0.4319, 0.6377], ["O", 0.9399, 0.2758, 0.2438], ["O", 0.0459, 0.8212, 0.8628], ["O", 0.1258, 0.4819, 0.2623], ["O", 0.7249, 0.0987, 0.1963], ["O", 0.4492, 0.3652, 0.9156], ["Zr", 0.538, 0.6232, 0.5156], ["O", 0.658, 0.3368, 0.8037], ["Zr", 0.0558, 0.476, 0.858], ["Sc", 0.0793, 0.5927, 0.4068], ["O", 0.4403, 0.3578, 0.6549], ["O", 0.7724, 0.7158, 0.0262], ["O", 0.3063, 0.1157, 0.9861], ["O", 0.5388, 0.8347, 0.8794], ["O", 0.9561, 0.9052, 0.3081], ["O", 0.2917, 0.8627, 0.1198], ["O", 0.6465, 0.481, 0.6079], ["O", 0.0264, 0.8918, 0.5778], ["O", 0.5593, 0.2968, 0.1604], ["Zr", 0.2524, 0.1723, 0.161], ["O", 0.4135, 0.0801, 0.1949], ["Sc", 0.817, 0.0837, 0.5868], ["Sc", 0.1901, 0.2187, 0.8861], ["O", 0.7641, 0.9333, 0.8596], ["Sc", 0.6024, 0.275, 0.9767], ["O", 0.4215, 0.6126, 0.9095], ["Zr", 0.2031, 0.8791, 0.5243], ["O", 0.8732, 0.1184, 0.4153], ["O", 0.2095, 0.012, 0.3911], ["O", 0.0915, 0.5526, 0.6975], ["Zr", 0.1857, 0.7767, 0.9848], ["O", 0.4961, 0.5041, 0.3817], ["O", 0.2898, 0.2679, 0.3198], ["Zr", 0.9511, 0.9796, 0.8887], ["O", 0.9607, 0.6761, 0.5266], ["O", 0.8828, 0.9633, 0.0726], ["O", 0.8553, 0.7002, 0.7349], ["O", 0.7621, 0.9031, 0.581], ["O", 0.7233, 0.6746, 0.5098], ["O", 0.0191, 0.2989, 0.8507], ["O", 0.21, 0.2684, 0.595], ["Sc", 0.3041, 0.4485, 0.3176], ["O", 0.5929, 0.9832, 0.3703], ["O", 0.6451, 0.6296, 0.8192], ["Zr", 0.322, 0.4688, 0.9971], ["O", 0.5699, 0.8898, 0.1014], ["O", 0.9058, 0.097, 0.7437], ["Zr", 0.9529, 0.4588, 0.1941], ["O", 0.4227, 0.5901, 0.6626], ["O", 0.5378, 0.8114, 0.645], ["Zr", 0.8312, 0.5435, 0.6037], ["O", 0.7752, 0.4532, 0.2582]]}, "run_times": ["r²SCAN and HSE06 on the channel's crystal in our DFT code (8 atoms): 52 s on 16 vCPUs (AMD EPYC).", "melt, quench and vibrations of the glass with PET-MAD, 6 runs (98 atoms): 1,811 to 2,428 s each on 4 vCPUs (AMD EPYC).", "r²SCAN relaxation of the glass in our DFT code, 6 runs (98 atoms): 125 to 551 s each on 16 vCPUs (AMD EPYC, Intel Xeon).", "levels of the glass in our DFT code, once with HSE06 and twice with dielectric-dependent PBE0, 6 runs (98 atoms): 196 to 336 s each on 16 vCPUs (AMD EPYC, Intel Xeon).", "melt and quench of the insulator on the channel with PET-MAD, 10 runs (254 atoms): 724 to 1,426 s each on 16 vCPUs (AMD EPYC, Intel Xeon).", "r²SCAN relaxation of the stack in our DFT code, 10 runs (254 atoms): 342 to 1,064 s each on 16 vCPUs (AMD EPYC, Intel Xeon)."]}